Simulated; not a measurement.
{"formula": "RbI3", "space_group": "Pnma", "property": "refractive index and optical absorption", "method": {"name": "r²SCAN+rVV10 by independent particles, moved to HSE06's gap, without excitons, local fields, phonons or spin–orbit coupling", "program": "dft", "known_error": "In our tests on 54 crystals with direct gaps over 1.2 eV, it missed the refractive index measured below the gap by 3% on average, while Abbe numbers were about a quarter too high, and absorption near the edge was often only half the measured."}, "notes": ["Local fields, which are strong in a molecule or a molecular ion, would lower the index most along its bonds, and can halve the birefringence. If p, d or f levels of I form a band edge, spin–orbit coupling mixes them, which can brighten a weak or forbidden transition, though not one that parity forbids, and can shrink the spread between polarisations.", "The onsets share the error of HSE06's gap. In our tests on 150 semiconductors to which it gave 1 to 4 eV, HSE06 missed the measured gap by 0.3 eV on average, and was up to about 1 eV too narrow in ionic ones.", "Coordinates of k are in the reciprocal axes of the conventional cell.", "The remaining notes are on the crystal's structure and ground state.", "The gap of a halide in r²SCAN+rVV10 is typically 25 to 35% too narrow, by our tests.", "With spin–orbit coupling a gap in r²SCAN+rVV10 is usually too narrow, so it needn't be nearer the real one than the gap without."], "caution": "Some of these results are doubtful; see the notes after them.", "structure": {"cell": {"a": 10.742, "b": 6.556, "c": 9.73}, "sites": [["Rb", "4c", 0.1695, 0.25, 0.0272], ["I", "4c", 0.1253, 0.25, 0.5443], ["I", "4c", 0.3428, 0.25, 0.3468], ["I", "4c", 0.4228, 0.25, 0.7625]], "relaxed_in": "r²SCAN+rVV10", "starting_structure": "a calculated one from the Materials Project"}, "values": {"refractive_index_at_long_wavelengths": 2.33, "electronic_permittivity": 5.45, "refractive_index_at_589_nm": 2.69, "refractive_index_at_589_nm_by_polarisation": {"along a": 3.21, "along b": 1.85, "along c": 2.81}, "birefringence_at_long_wavelengths": 0.87, "birefringence_at_589_nm": 1.355, "abbe_number": null, "onset_of_direct_absorption_at_1_per_μm_eV": 2.69, "onset_above_band_gap_eV": 0.11, "onset_of_direct_absorption_at_10_per_μm_eV": 2.74, "direct_absorption_at_589_nm_per_μm": 0, "efficiency_of_an_ideal_solar_cell_0.5_μm_thick_by_direct_absorption_percent": 8.6}, "ground_state": {"method": "r²SCAN+rVV10", "program": "dft", "energy_above_hull_meV_per_atom": 0, "magnetic_order": "none"}, "notes_on_the_results": {"notes": ["Every transition is moved up by 0.61 eV, which makes the least direct gap 2.69 eV, as in HSE06. The band gap in HSE06 is 2.58 eV, and without phonons nothing is absorbed between the two.", "The transition across r²SCAN+rVV10's least direct gap, at a point near k = (0.39, 0.03, 0.06), is weak: its Kane energy 2|p|²/m is 0.29 eV, as a mean over polarisations (0.75 along a, 0.00 along b and 0.12 along c). The first transition at that point whose mean Kane energy is 1 eV or more lies 0.37 eV higher. But absorption is strong just above that gap, so the transition across the least direct gap doesn't describe the edge.", "Some polarisation reaches 1 per μm at 2.69 eV, and at 2.83 eV all of them do, a spread of 0.14 eV. By axis, it is first reached at 2.69 eV along a, 2.83 eV along b and 2.69 eV along c.", "Up to 10 eV, the mean ε₂, smoothed, has peaks of 17 at 3.5 eV and 5.7 at 8.5 eV.", "The mean index rises by 0.5116 from 656 to 486 nm, for an Abbe number of 3.3, which doesn't count, since the crystal absorbs at or near those wavelengths.", "Sunlight (AM1.5G) offers 5.3 mA/cm² above the band gap of 2.58 eV, of which a film 500 nm thick on a mirror, with no reflection at its front, absorbs 4.1 by direct transitions. With only the radiative loss of a perfect absorber with that gap, a film's efficiency would be 8.6%.", "Spin–orbit coupling, which is left out, narrows the least direct gap by 0.27 eV, and may move the onsets by as much."]}, "run_times": {"this_property": ["HSE06 single point with band energies (16 atoms, 16 k-points, bands at 3 k-points): 49 s on 32 vCPUs (AMD EPYC).", "r²SCAN+rVV10 single point with independent-particle optics, 2 runs (16 atoms, 24 k-points): 61 s (1 k-point for the optics, 36 empty bands) and 13 min (113 empty bands) on 4 vCPUs (AMD EPYC).", "Together these used 82 vCPU-minutes."]}}